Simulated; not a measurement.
{"formula": "Y2CoAl8", "space_group": "P4/mmm", "property": "plasma frequency and Fermi velocity", "method": {"name": "r²SCAN", "program": "The DFT code and BoltzTraP2 26.3.1", "known_error": "In our tests on 28 metals, its plasma frequencies missed the measured ones by 13% in the median and were mostly too high, most of all in the magnets Fe and FeSn, at 1.7 and 2.6 times the measured."}, "notes": ["BoltzTraP2 interpolated the bands from 270 irreducible k-points. The sums over the Fermi surface are at 300 K, without spin–orbit coupling. The plasma frequency is Drude's, unscreened. All electrons are taken to have one mean free path λ, which isn't calculated. Correlations that make electrons heavier are left out.", "The remaining notes are on the crystal's structure and ground state.", "r²SCAN puts the magnetic metals Cr, Fe and Co too low in energy beside many of their compounds, so one that has been made can seem unstable, most of all where that element is among its competing phases."], "values": {"plasma_frequency_eV": 4.5, "rms_fermi_velocity_1e5_m_per_s": 6.95, "resistivity_times_mean_free_path_1e-16_ohm_m2": 17.7, "lowest_plasma_frequency_eV": 2.74, "highest_plasma_frequency_eV": 5.16, "resistivity_times_mean_free_path_along_best_axis_1e-16_ohm_m2": 13.8, "resistivity_times_mean_free_path_along_worst_axis_1e-16_ohm_m2": 40.3}, "structure": {"cell": {"a": 4.201, "c": 11.095}, "sites": [["Y", "2g", 0, 0, 0.3066], ["Co", "1a", 0, 0, 0], ["Al", "2e", 0, 0.5, 0.5], ["Al", "2h", 0.5, 0.5, 0.3051], ["Al", "4i", 0, 0.5, 0.1155]], "relaxed_in": "r²SCAN", "starting_structure": "a calculated one from the Alexandria database"}, "ground_state": {"method": "r²SCAN", "program": "dft", "energy_above_hull_meV_per_atom": 19, "magnetic_order": "none"}, "notes_on_the_results": {"notes": ["The plasma frequency is 5.16 eV in the ab plane and 2.74 along c, with a root mean square of 4.50. On their own k-mesh, these sums have 0.29 states per eV and atom at the Fermi level.", "The resistivity times λ is 13.8 × 10⁻¹⁶ Ω m² in the ab plane and 40.3 along c, with a harmonic mean of 17.7."]}, "run_times": {"this_property": ["r²SCAN single point with band energies, 5 runs (11 atoms, 256 k-points): from 12 s (bands at 270 k-points) to 41 s (bands at 320 k-points) on 4 vCPUs (Intel Xeon), summing to 1.8 min.", "BoltzTraP2, band interpolation and Boltzmann transport, 3 runs (11 atoms, 6 bands): from 5 s (270 irreducible k-points) to 10 s (105 irreducible k-points) on 4 vCPUs (Intel Xeon), summing to 23 s.", "Together these used 8.5 vCPU-minutes."]}}